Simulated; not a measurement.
{"formula": "RbSH·H2O", "space_group": "Cmc2_1", "property": "Bader charges", "method": {"name": "r²SCAN+rVV10, with Bader's analysis of the density", "program": "our DFT code", "known_error": "In our tests on over 100 crystals, our DFT code's and VASP's mean charges of an element differed by 0.01 e in the median, and by about 0.3 e at most, in perchlorates, where our DFT code's match a calculation with all the electrons."}, "notes": ["Sites are numbered by element in the order of the structure's list, and are given only where an element's atoms differ by 0.05 e or more.", "A Bader charge is not an oxidation state: in a salt it's usually smaller, and in an alloy it also counts how the atoms share the space.", "Our own script averages the atoms' charges, and gives any maximum of the density on a bond between two like atoms of a non-metal or metalloid to those atoms.", "The remaining notes are on the crystal's structure and ground state.", "The gap in r²SCAN+rVV10 is typically 20 to 30% too narrow, by our tests."], "caution": "The crystal's structure or ground state is in some doubt; see the notes after the results.", "structure": {"cell": {"a": 4.852, "b": 11.721, "c": 6.735}, "sites": [["Rb", "4a", 0, 0.1498, 0], ["O", "4a", 0, 0.1925, 0.4404], ["H", "4a", 0, 0.4294, 0.2984], ["H", "8b", 0.158, 0.1471, 0.4893], ["S", "4a", 0, 0.45, 0.1021]], "relaxed_in": "r²SCAN+rVV10", "starting_structure": "a calculated one, made by putting other elements into a structure from the Materials Project or the Crystallography Open Database and relaxing it with the learned potential PET-OMat"}, "values": {"mean_charges_e": {"Rb": 0.86, "O": -1.28, "H": 0.35, "S": -0.65}, "charges_of_unlike_sites_e": {"H1": -0.09, "H2": 0.58}, "mean_basin_volumes_Å3": {"Rb": 28.6, "O": 21.5, "H": 3.4, "S": 34.3}}, "ground_state": {"method": "r²SCAN+rVV10", "program": "our DFT code", "energy_above_hull_meV_per_atom": 14, "magnetic_order": "none"}, "notes_on_the_results": {"notes": ["The remaining notes are on the crystal's structure and ground state.", "The crystal's relaxation moved far from the starting structure."]}, "run_times": {"this_property": ["Our DFT code, r²SCAN+rVV10 single point with Bader charges (12 atoms, 240 k-points): 33 s on 4 vCPUs (Intel Xeon)."]}}